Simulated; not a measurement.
{"formula": "Ba5Nb4O15", "space_group": "P-3m1", "property": "relaxed structure and ground state", "method": {"name": "vdW-DF3-opt2", "program": "VASP 6.6.1", "in_general": "The crystal is relaxed with density functional theory in VASP, a plane-wave PAW code, using vdW-DF3-opt2, a nonlocal van der Waals functional, with spin. DFT starts from a learned potential's guess (PET-MAD or PET-OMat) where that lies near the starting structure, and from the starting structure too where the guess goes far. A few collinear magnetic orders are tried wherever a moment survives, and the relaxation keeps the starting symmetry unless such an order lowers it. All this is at 0 K, for perfectly ordered crystals, without zero-point energy, spin–orbit coupling or a Hubbard U. VASP gives the energies, forces and stresses, and our own optimiser moves the atoms and the cell, with the stress corrected for the finite cutoff."}, "values": {"volume_Å3_per_atom": 14.27, "density_g_per_cm3": 6.29, "formation_energy_eV_per_atom": -3.179, "band_gap_eV": 2.73, "least_direct_gap_eV": 2.77, "magnetic_order": "none"}, "structure": {"cell": {"a": 5.797, "c": 11.769}, "sites": [["Ba", "1a", 0, 0, 0], ["Ba", "2d", "1/3", "2/3", 0.2094], ["Ba", "2d", "1/3", "2/3", 0.5715], ["Nb", "2c", 0, 0, 0.3177], ["Nb", "2d", "1/3", "2/3", 0.8947], ["O", "3e", 0.5, 0, 0], ["O", "6i", 0.1647, 0.8353, 0.3884], ["O", "6i", 0.1687, 0.8313, 0.8074]], "relaxed_in": "vdW-DF3-opt2", "starting_structure": "a measured one from the Crystallography Open Database", "before_relaxation": {"space_group": "P-3m1", "cell": {"a": 5.795, "c": 11.788}, "sites": [["Ba", "1a", 0, 0, 0], ["Ba", "2d", "1/3", "2/3", 0.2086], ["Ba", "2d", "1/3", "2/3", 0.5728], ["Nb", "2c", 0, 0, 0.3187], ["Nb", "2d", "1/3", "2/3", 0.8959], ["O", "3e", 0.5, 0, 0], ["O", "6i", 0.163, 0.837, 0.3858], ["O", "6i", 0.1707, 0.8293, 0.8065]]}}, "measured": ["Measured at 298 K: a = 5.795 Å and c = 11.788 Å (Hojamberdiev et al., Dalton Transactions, 2016; COD 7039788). The relaxed volume is 0.1% smaller. In the measured cell, the relaxed fractional coordinates put every atom within 0.04 Å of its measured place."], "notes_on_the_results": {"notes": ["Relaxed Ba₅Nb₄O₁₅: space group P-3m1, 24 atoms in the primitive cell, 14.27 Å³ per atom, 6.29 g/cm³", "Neighbours: Ba1 and Ba2 have 12 O at 2.70 to 2.98 Å [BaO₁₂ cuboctahedron]. Ba3 has 12 O (3 at 2.74, 6 at 2.94 and 3 at 3.23 Å) [BaO₁₂ anticuboctahedron]. Nb1 has 6 O (3 at 1.85 and 3 at 2.24 Å) [NbO₆ octahedron, uneven bonds, angles 82 to 101°]. Nb2 has 6 O (3 at 1.95 and 3 at 2.08 Å) [NbO₆ octahedron, angles 88 to 95°]. O1 has 2 Nb at 2.08 Å (180° apart) and 4 Ba (2 at 2.90 and 2 at 2.98 Å). O2 has 1 Nb at 1.85 Å and 4 Ba (1 at 2.70, 1 at 2.74 and 2 at 2.94 Å). O3 has 2 Nb at 1.95 and 2.24 Å (171° apart) and 4 Ba (1 at 2.83, 2 at 2.91 and 1 at 3.23 Å). The shortest Ba–Nb distance is 3.56 Å and Ba–Ba 3.75 Å.", "Formation energy: −3.179 eV per atom, from bcc Ba (space group Im-3m), bcc Nb (space group Im-3m) and O₂ molecules.", "Magnetism: no moments survive from a start with parallel spins.", "Band gap (vdW-DF3-opt2): 2.73 eV, indirect, from A to Γ. At their nearest, the two edges' k-points lie 0.27 Å⁻¹ apart. The least direct gap is 2.77 eV, at A."]}, "run_times": {"this_calculation": ["VASP, vdW-DF3-opt2 single point, 2 runs (24 atoms): 2.0 min (36 k-points, spin-polarised, light settings) and 3.4 min (75 k-points) on 32 vCPUs (AMD EPYC).", "The learned potential PET-OMat, finite-difference Hessian to precondition DFT's relaxation (24 atoms): 12 s on 4 vCPUs (AMD EPYC).", "VASP, vdW-DF3-opt2 relaxation (24 atoms, 36 k-points, 4 steps): 7.5 min on 32 vCPUs (AMD EPYC).", "VASP, vdW-DF3-opt2 single point with band energies (24 atoms, 36 k-points, bands at 56 k-points): 6.3 min on 32 vCPUs (AMD EPYC).", "Together these used 10 vCPU-hours."]}}